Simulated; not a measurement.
{"formula": "C18H32MnN2O8P2", "space_group": "P-1", "property": "refractive index and optical absorption", "method": {"name": "r²SCAN+rVV10 by independent particles, moved to HSE06's gap, without excitons, local fields, phonons or spin–orbit coupling", "program": "dft", "known_error": "We have no test on magnets, and in our tests on 54 other crystals with direct gaps over 1.2 eV, it missed the refractive index measured below the gap by 3% on average."}, "notes": ["The onsets share the error of HSE06's gap. In our tests on eight chalcogenides of divalent manganese, HSE06 missed the measured gap by 0.3 eV on average, and was about 1 eV too narrow in the one oxide.", "Coordinates of k are in the reciprocal axes of the conventional cell.", "The remaining notes are on the crystal's structure and ground state.", "Without a U, the gap in r²SCAN+rVV10 of a compound with moments on an open d shell can be several times too narrow.", "r²SCAN+rVV10 can choose the wrong magnetic order, or give one to a crystal that really has none."], "caution": "Some of these results are doubtful; see the notes after them.", "structure": {"cell": {"a": 6.561, "b": 8.665, "c": 10.166, "alpha": 78.41, "beta": 84.64, "gamma": 80.74}, "sites": [["N", "2i", 0.1971, 0.9823, 0.8096], ["H", "2i", 0.0271, 0.0884, 0.2838], ["H", "2i", 0.0227, 0.5227, 0.8123], ["H", "2i", 0.032, 0.5389, 0.636], ["H", "2i", 0.0251, 0.2871, 0.0374], ["H", "2i", 0.0766, 0.349, 0.7416], ["H", "2i", 0.1712, 0.9213, 0.4972], ["H", "2i", 0.1885, 0.7221, 0.3866], ["H", "2i", 0.2587, 0.2479, -0.0084], ["H", "2i", 0.2699, 0.5279, 0.4763], ["H", "2i", 0.3184, 0.5113, 0.9571], ["H", "2i", 0.3126, 0.2975, 0.3676], ["H", "2i", 0.3453, 0.3167, 0.191], ["H", "2i", 0.3373, 0.9379, 0.32], ["H", "2i", 0.4465, 0.0466, 0.8857], ["H", "2i", 0.4527, 0.6357, 0.3747], ["H", "2i", 0.5337, 0.3715, 0.2802], ["Mn", "1a", 0, 0, 0], ["C", "2i", 0.0152, 0.5327, 0.2679], ["C", "2i", 0.1256, 0.9476, 0.7015], ["C", "2i", 0.2385, 0.9533, 0.5792], ["C", "2i", 0.2475, 0.5397, 0.2642], ["C", "2i", 0.2932, 0.6115, 0.3821], ["C", "2i", 0.3681, 0.3718, 0.2751], ["C", "2i", 0.3879, 0.021, 0.7974], ["C", "2i", 0.4371, 0.9966, 0.5644], ["C", "2i", 0.4891, 0.9703, 0.3213], ["P", "2i", 0.3278, 0.6655, 0.1075], ["O", "2i", 0.1407, 0.2002, 0.0419], ["O", "2i", 0.2296, 0.8354, 0.1074], ["O", "2i", 0.2325, 0.6062, 0.9908], ["O", "2i", 0.4377, 0.3612, 0.9116]], "relaxed_in": "r²SCAN+rVV10", "starting_structure": "a measured one from the Crystallography Open Database"}, "values": {"refractive_index_at_long_wavelengths": 1.64, "electronic_permittivity": 2.7, "refractive_index_at_589_nm": 1.68, "refractive_index_at_589_nm_by_polarisation": {"at 27° from b": 1.55, "at 32° from a": 1.69, "at 35° from c": 1.79}, "birefringence_at_long_wavelengths": 0.199, "birefringence_at_589_nm": 0.247, "abbe_number": null, "onset_of_direct_absorption_at_1_per_μm_eV": 2.43, "onset_above_band_gap_eV": 0.04, "onset_of_direct_absorption_at_10_per_μm_eV": 5.41, "direct_absorption_at_589_nm_per_μm": 0, "efficiency_of_an_ideal_solar_cell_0.5_μm_thick_by_direct_absorption_percent": 3.9}, "ground_state": {"method": "r²SCAN+rVV10", "program": "dft", "energy_above_hull_meV_per_atom": 115, "magnetic_order": "ferromagnetic", "kind_of_order_is_decided_in_this_method": false}, "notes_on_the_results": {"notes": ["Every transition is moved up by 1.60 eV, which makes the least direct gap 2.43 eV, as in HSE06. The band gap in HSE06 is 2.38 eV, and without a phonon or the flip of a spin nothing is absorbed between the two.", "The transition across r²SCAN+rVV10's least direct gap, at the zone-boundary point k = (0.5, 0.5, 0.5), is weak: its Kane energy 2|p|²/m is 0.02 eV, as a mean over polarisations. The first transition at that point whose mean Kane energy is 1 eV or more lies 3.02 eV higher.", "Some polarisation reaches 1 per μm at 2.43 eV, and each has done so by 4.88 eV. But they don't all reach it at once until 6.12 eV.", "Up to 9 eV, the mean ε₂, smoothed, has 5 peaks, of which the lowest in energy and the most prominent are 0.29 at 4.0 eV, 3.1 at 5.6 eV, 1.7 at 6.7 eV and 2.2 at 7.5 eV.", "The mean index doesn't rise from 656 nm to 486, where it is 1.67 and 1.56, so it has no Abbe number.", "Sunlight (AM1.5G) offers 7.7 mA/cm² above the band gap of 2.38 eV, of which a film 500 nm thick on a mirror, with no reflection at its front, absorbs 2.0. With only the radiative loss of a perfect absorber with that gap, a film's efficiency would be 3.9%. That is as uncertain as the absorption near the edge.", "The shift exceeds the gap that it corrects, so the strength of the absorption near the edge is uncertain. Where that absorption is strong, the index is uncertain too, even at long wavelengths. In a magnet one shift for all transitions is crude, and those within an ion's own shell, which colour many such crystals, are missing. Local fields would lower the index and the absorption most for light polarised perpendicular to its chains.", "The remaining notes are on the crystal's structure and ground state.", "Its volume ends 7% smaller than in the measured structure from which it began. The calculation leaves out thermal and zero-point expansion.", "The magnetic order is undecided, since the lowest states are too close to rank with confidence."]}, "run_times": {"this_property": ["HSE06 single point with band energies (63 atoms, 18 k-points, bands at 8 k-points, spin-polarised): 75 s on 32 vCPUs (AMD EPYC).", "r²SCAN+rVV10 single point with independent-particle optics, 2 runs (63 atoms, 80 k-points, spin-polarised): 2.1 min (1 k-point for the optics, 79 empty bands) and 46 min (147 empty bands) on 16 vCPUs (AMD EPYC).", "Together these used 14 vCPU-hours."]}}